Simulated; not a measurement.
{"formula": "Hf7ZrO16", "space_group": "P-1", "property": "point defect", "of": {"defect": "O vacancy", "site": ["O", "2i", 0.2442, 0.9525, 0.3635]}, "method": {"name": "DD-RSH-CAM supercell at one k-point, with the atoms held where r²SCAN left them after a search in PBEsol, and corrected for its size", "program": "VASP 6.6.1, with our DFT code for the band gap and the permittivities, and pydefect 0.10.1 for the correction", "known_error": "Seven anion vacancies' levels were 0.2 eV from measured ones on average."}, "notes": ["VASP then ran DD-RSH-CAM on three of the defect's structures and on the perfect cell, with the atoms held. Those are the states that were stable in r²SCAN or might become so, and the hybrid hasn't tested any other charge. The valence-band top is the perfect cell's highest level, moved by r²SCAN's step from its k-point to the true top, and the gap of 6.7 eV is DD-RSH-CAM's by our DFT code. These values leave out spin–orbit coupling, which hardly changes the ground state's gap. DD-RSH-CAM's share of exact exchange falls from 100% at short range to 22% at long range, which is the inverse of the crystal's electronic permittivity, and is half way between at 0.3 Å. Where a band edge is made of d levels whose shell isn't full, DD-RSH-CAM's gap can be far too wide: by 1 to 3 eV in the monoxides from MnO to NiO (Liu et al., 2020, J. Phys.: Condens. Matter 32, 015502). In our tests it is 0.7 eV too wide in TiO₂, whose shell is empty, and in LiCoO₂, whose cobalt has no moment, it is 6.5 eV where HSE06 gives 4.2.", "The remaining notes are on the crystal's structure and ground state.", "The gap in r²SCAN is typically 20 to 30% too narrow, by our tests."], "caution": "Some of these results are doubtful; see the notes after them.", "values": {"host_band_gap_eV": 6.7, "stable_charges": [2, 1, 0], "further_charges_may_be_stable": true, "transition_levels": [{"charges": "+2/+1", "above_valence_band_eV": 4.24, "below_conduction_band_eV": 2.46}, {"charges": "+1/0", "above_valence_band_eV": 4.84, "below_conduction_band_eV": 1.87}]}, "structure": {"cell": {"a": 8.501, "b": 8.502, "c": 9.49, "alpha": 110.88, "beta": 108.04, "gamma": 104.81}, "sites": [["Hf", "2i", 0.1248, 0.1172, 0.284], ["Hf", "2i", 0.1249, 0.6171, 0.784], ["Hf", "2i", 0.1667, 0.4087, 0.0337], ["Hf", "2i", 0.166, 0.9085, 0.5341], ["Hf", "2i", 0.3331, 0.091, 0.9659], ["Hf", "2i", 0.3327, 0.59, 0.4655], ["Hf", "2i", 0.375, 0.3833, 0.7161], ["Zr", "2i", 0.3758, 0.8832, 0.2169], ["O", "2i", 0.0886, 0.1317, 0.887], ["O", "2i", 0.0887, 0.6315, 0.387], ["O", "2i", 0.1094, 0.6458, 0.0139], ["O", "2i", 0.1103, 0.1475, 0.5154], ["O", "2i", 0.1317, 0.345, 0.2349], ["O", "2i", 0.1318, 0.8452, 0.7348], ["O", "2i", 0.2442, 0.9525, 0.3635], ["O", "2i", 0.2447, 0.4518, 0.8629], ["O", "2i", 0.2551, 0.0494, 0.1371], ["O", "2i", 0.2552, 0.5479, 0.637], ["O", "2i", 0.3667, 0.1546, 0.7648], ["O", "2i", 0.3678, 0.6529, 0.2649], ["O", "2i", 0.3896, 0.3528, 0.4847], ["O", "2i", 0.3895, 0.8528, 0.9837], ["O", "2i", 0.4098, 0.8668, 0.612], ["O", "2i", 0.4113, 0.368, 0.1122]], "relaxed_in": "r²SCAN", "starting_structure": "an ordered model of a disordered alloy, made by putting other elements into a structure from the Materials Project or the Crystallography Open Database and relaxing it with the learned potential PET-OMat"}, "ground_state": {"method": "r²SCAN", "program": "our DFT code", "energy_above_hull_meV_per_atom": 0, "magnetic_order": "none"}, "notes_on_the_results": {"notes": ["Charges from +2 to 0 were calculated, in a supercell of 96 atoms whose images lie 10.2 Å apart. There, at one mean-value k-point, away from Γ, VASP relaxed eight defect structures with PBEsol, and then, with r²SCAN, the best at each charge that the defect held. A relaxation stops, often at its first step in the second functional, once it is predicted to gain under 4 meV more in the first or 8 meV in the second, and that gain is counted. One that runs out of steps may have up to 50 meV left. The size correction (after Kumagai and Oba) uses a static permittivity of 15 to 20 by axis. Of three sites it is on the one that is lowest at a charge of +2, by 0.65 and 0.65 eV in PBEsol. Its other charges were started only there, and on another site its levels may differ. Of the 16 sites that O has, only three were calculated.", "As the Fermi level rises through the gap, the defect's charge goes from +2 to +1, then 0. (+2/+1) lies 4.24 eV above the valence-band top and 2.46 eV below the conduction-band bottom. (+1/0) lies 4.84 eV above the valence-band top and 1.87 eV below the conduction-band bottom. No negative state was found to be stable in the gap.", "Counting from the valence-band top, the study from r²SCAN's energies, in HSE06's gap of 5.6 eV, has (+2/+1) at 3.43 eV; (+1/0) at 4.04 eV. That puts (+2/+1) 2.15 eV and (+1/0) 1.54 eV below HSE06's conduction-band bottom.", "At a charge of +2, its 2 nearest Hf (at first 2.04 to 2.14 Å away) move about 0.2 Å outwards, and its nearest Zr (at first 2.06 Å away) moves about 0.25 Å outwards. At a charge of +1, with one unpaired electron and 75% of the atoms' spin on one Zr and two Hf, its 2 nearest Hf (at first 2.04 to 2.14 Å away) move about 0.1 Å outwards, and its nearest Zr (at first 2.06 Å away) moves about 0.1 Å outwards. At a charge of 0, its 2 nearest Hf (at first 2.04 to 2.14 Å away) move by under 0.05 Å on average, and its nearest Zr (at first 2.06 Å away) moves by under 0.05 Å on average.", "No run was made at a negative charge, since the search stops where PBEsol shows no level of the defect's own for more electrons, so such a state isn't ruled out."]}, "run_times": {"this_property": ["Our DFT code, r²SCAN DFPT permittivity and Born charges with their ground state (48 atoms, 3×3×3 k-mesh, further k-points of its own for the field's response): 84 s on 16 vCPUs (AMD EPYC).", "Our DFT code, RPA@r²SCAN dielectric matrix at one q-point with its ground state (48 atoms, 1 k-point, 2,316 empty bands, 100 eV screening cutoff): 1.8 min on 16 vCPUs (AMD EPYC).", "Our DFT code, DD-RSH-CAM single point (48 atoms, 12 k-points): 12 min on 16 vCPUs (AMD EPYC).", "Our DFT code, DD-RSH-CAM's screened stand-in single point with band energies (48 atoms, 12 k-points, bands at 3 k-points): 7.9 min on 32 vCPUs (AMD EPYC).", "Our DFT code, r²SCAN single point (48 atoms, 3×3×3 k-mesh): 46 s on 4 vCPUs (Intel Xeon 6975P-C).", "Our DFT code, HSE06 single point with band energies (48 atoms, 12 k-points, bands at 3 k-points): 4.9 min on 32 vCPUs (AMD EPYC).", "Our DFT code, r²SCAN single point with band energies (48 atoms, 36 k-points, bands at 4 k-points): 65 s on 4 vCPUs (Intel Xeon 6975P-C).", "Our DFT code, r²SCAN DFPT Γ-point phonons, permittivity and Born charges with their ground state (48 atoms, 3×3×3 k-mesh, further k-points of its own for the field's response): 13 s on one H100 GPU.", "pydefect, finite-size charge corrections, 10 runs: 2 s each on 4 vCPUs (Intel Xeon), summing to 20 s.", "Its runs, timed or not, include those on the perfect crystal, and the semilocal search for the defect's structures."]}}